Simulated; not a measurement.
{"formula": "Nb2O5", "space_group": "I4/mmm", "property": "point defect", "of": {"defect": "Nb vacancy", "site": ["Nb", "8i", 0.4003, 0, 0]}, "method": {"name": "r²SCAN supercell at one k-point, searched from several starting structures in PBEsol, corrected for its size, and set against HSE06's band edges", "program": "VASP 6.6.1, with our DFT code for the band edges and the permittivity, and pydefect 0.10.1 for the correction", "known_error": "This sort of defect wasn't checked systematically, but donors' levels deeper than 0.1 eV were 0.4 eV from measured ones on average, and anion vacancies' 0.6 eV; formation energies were 0.5 eV off for Schottky and Frenkel pairs, nearly all in halides, and a like calculation of neutral oxygen vacancies was 0.8 eV off."}, "notes": ["Each charge's spin was chosen at a k-point that splits degenerate levels, and in PBEsol unless another came close there, so a higher one may be the true one. Only the nearest neighbours are listed, so longer bonds may be left out.", "The remaining notes are on the crystal's structure and ground state.", "A real form can lie above another if it is made at high pressure or temperature. DFT can also misrank two forms, as r²SCAN puts rutile above anatase, and hcp Co above bcc.", "The gap in r²SCAN is typically 20 to 30% too narrow, by our tests."], "caution": "Some of these results are doubtful; see the notes after them.", "values": {"stable_charges": null, "transition_levels": null}, "structure": {"cell": {"a": 20.457, "c": 3.802}, "sites": [["Nb", "8i", 0.1313, 0, 0], ["Nb", "8i", 0.4003, 0, 0], ["Nb", "16l", 0.1351, 0.2662, 0], ["O", "8h", 0.0698, 0.0698, 0], ["O", "8h", 0.2061, 0.2061, 0], ["O", "8j", 0.0665, 0.5, 0], ["O", "8j", 0.3554, 0.5, 0], ["O", "16l", 0.0693, 0.2099, 0], ["O", "16l", 0.0687, 0.3475, 0], ["O", "16l", 0.2104, 0.3513, 0]], "relaxed_in": "r²SCAN", "starting_structure": "a calculated one from the Materials Project"}, "ground_state": {"method": "r²SCAN", "program": "our DFT code", "energy_above_hull_meV_per_atom": 16, "magnetic_order": "none"}, "notes_on_the_results": {"notes": ["By its imaginary polar vibration the perfect crystal would distort at 0 K, and these numbers are for the undistorted form.", "Charges from +1 to −5 were calculated, in a supercell of 168 atoms whose images lie 11.4 Å apart. There, at one mean-value k-point, away from Γ, VASP relaxed 43 defect structures with PBEsol, and then, with r²SCAN, the best at each charge that the defect held. A relaxation stops, often at its first step in the second functional, once it is predicted to gain under 4 meV more in the first or 8 meV in the second, and that gain is counted. One that runs out of steps may have up to 50 meV left. The size correction (after Kumagai and Oba) uses a static permittivity taken as 23 to over 200 by axis. In our DFT code's perturbation theory with r²SCAN a polar vibration is imaginary, at 86i cm⁻¹, so the crystal has no static permittivity of its own, and that vibration is taken as real and very soft. Of three sites it is on the one that is lowest at a charge of −5, by 4.44 and 8.55 eV in PBEsol. Its other charges were started only there, and on another site its levels may differ.", "The band edges are HSE06's, by our DFT code, 2.8 eV apart. Aligned by the mean electrostatic potential, HSE06's valence-band top lies 0.63 eV below r²SCAN's, and its conduction-band bottom 0.21 eV above r²SCAN's, whose gap is 2.01 eV with the supercell's settings. Unless it is said below, a deep level stays put while those edges move, so its depth changes by that edge's shift.", "The defect's levels aren't settled, since at a charge of +1 and −1 a run didn't finish or didn't settle.", "The study goes on without counting those runs of the defect, so none of the numbers below is settled. That leaves no calculated state at a charge of +1, though one there may be stable. It may lie far lower, so any formation energy below may be far too high, and any charge beyond those that were calculated is a guess. As the Fermi level rises through the gap, the defect's charge goes from 0 to −1, then −5. (0/−1) lies 0.12 eV above the valence-band top and 2.73 eV below the conduction-band bottom. (−1/−5) lies 1.82 eV above the valence-band top and 1.03 eV below the conduction-band bottom. It takes more than one electron at once (negative U), and there the charge −2 lies 0.71 eV higher, −3 lies 0.81 eV higher and −4 lies 0.94 eV higher.", "At a charge of −5, its 4 nearest O (at first 1.77 to 2.02 Å away) move about 0.1 Å outwards. At a charge of −1, with two unpaired electrons and 96% of the atoms' spin on two O, one O atom nearby moves 1.3 Å, and then has 1 O at 1.22 Å, while one other O atom moves 0.7 Å. At a charge of 0, with one unpaired electron and 89% of the atoms' spin on two O, one O atom nearby moves 1.7 Å, into the empty site, and then has 1 O at 1.23 Å.", "Formation energy, not settled: 2.30 eV with the Fermi level in mid-gap (3.60 eV at the valence-band top and −3.24 eV at the conduction-band bottom), under the conditions of growth that favour the defect most, with a chemical potential, counted from the element at 0 K, of −7.31 eV for Nb, in equilibrium with O₂ gas at 1000 K and 1 bar. Under the conditions that favour it least, it costs 3.58 eV more. Where the energy is below zero, the defect would form until it had moved the Fermi level.", "At a charge of +1 and −1 at least one starting structure didn't settle, or rearranged the whole cell, and is left out. At a charge of −3 or above, the vacancy's holes can bond the anions around it in many ways. So further starting structures brought those anions together, or moved one towards the empty site. The most promising new structures, if any, were also relaxed in r²SCAN, and count where it finds them clearly lower. A still lower one isn't ruled out. At a charge of −5 the correction for the cell's size is 0.0 eV. It takes the charge as a point, and hasn't been tested here at so high a charge, so what rests on that state is less sure than usual. (0/−1) lies inside r²SCAN's own valence band, and is in the gap only if it really stays put while that edge moves to HSE06's.", "The remaining notes are on the crystal's structure and ground state.", "The crystal lies 16 meV per atom above another structure of this formula, a measured one (COD 1528678) in space group C2/c."]}, "run_times": {"this_property": ["Our DFT code, r²SCAN single point (56 atoms, 12 k-points): 36 s on 4 vCPUs (AMD EPYC).", "Our DFT code, HSE06 single point with band energies (56 atoms, 10 k-points, bands at 1 k-point): 2.5 min on 32 vCPUs (AMD EPYC).", "Our DFT code, r²SCAN single point with band energies (56 atoms, 40 k-points, bands at 4 k-points): 18 s on 16 vCPUs (AMD EPYC).", "Our DFT code, r²SCAN DFPT Γ-point phonons, permittivity and Born charges with their ground state (56 atoms, 20 k-points, further k-points of its own for the field's response): 8.0 min on 16 vCPUs (AMD EPYC).", "pydefect, finite-size charge corrections, 52 runs: 3 to 34 s each on 4 vCPUs, summing to 5.9 min.", "Its runs, timed or not, include those on the perfect crystal, and any on an element, but not those behind its hull of competing phases."]}}